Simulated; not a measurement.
{"conductor": "CuAl2 (θ phase)", "space_group": "I4/mcm (140)", "shape": "a free-standing wire along [001]", "atoms_in_the_bare_cut's_repeat": "Al16Cu8", "nominal_diameter_nm_at_r²SCAN's_lattice": 0.96, "series": ["The wires of CuAl2 (θ phase) along [001]"], "about": "The ballistic conductance counts the channels that are open along the current, with the atoms at rest. It's the most that this perfect periodic structure could pass, with ideal contacts, and isn't a resistivity: a real line conducts far less once it's longer than a mean free path, and roughness can scatter its surface's states most.", "method": "Plane-wave PAW DFT in VASP, in r²SCAN, PBEsol and RPBE, at 450 eV, with the datasets Al and Cu, about 11 Å of vacuum and no dipole correction. The structure is r²SCAN's, and in PBEsol and RPBE it's scaled evenly to that method's own bulk volume, without being relaxed again. The self-consistent run, which gives the work function, has a Gaussian smearing of 0.06 eV, and k-points that span 60 Å or more. In its fixed potential we took the bands and their slopes at 40 k-points in r²SCAN, on a mesh that is 3 times as fine near the Fermi level. Our own script then continued each level linearly across its cell of that mesh, found the chemical potential at 300 K, and averaged the number of open channels over the electrons' energies. The bulk's values are calculated likewise, along the same direction. The nominal diameter and cross-section are those of a cylinder that holds the conductor's atoms at the bulk's mean volume for an atom. The excess energy is at 0 K, over as much of the bulk crystal as its atoms make. 1 fΩ m² is 10⁻¹⁵ Ω m², and one quantum is 77.5 µS.", "structure_found_by": "Of the round cuts of about this diameter through the crystal, we took the one that breaks the fewest bonds for its girth and keeps near the formula, by a count of bonds and not by DFT. It keeps r²SCAN's bulk lattice along its axis, in the shortest repeat. PBEsol relaxed all its atoms, both as cut and from a shaken start with no symmetry. The shaken one ended no lower, to within 8 meV, so r²SCAN then relaxed the other. Longer repeats and other packings weren't searched, so it needn't be the lowest form, and a real wire might reconstruct or break up. r²SCAN's relaxation has 0.1 eV of smearing, and k-points that span 40 Å or more. With those it also tried a start with parallel moments and one with mixed signs. No moment of 0.1 μB stayed that lowers the cell by 3 meV, so the final runs start with no spin. r²SCAN was also searched again with its final run's settings, from parallel and mixed moments, and the lowest settled state is taken if it's over 3 meV lower, in that method alone and with no further relaxation.", "tests": "Our sums gave free electrons' exact conductance within 1% in one, two and three dimensions, but they can miscount at a node or a small gap, usually upwards, unless the mesh there is very fine. Several metals' bulk conductances are within about 1% of those that a second code, our DFT code, gave by another method, and CoSi's and CuAl2's within 3%. A finer mesh moved most tested bulks' by at most about 1%. In six wires, of Cu, Ru, Mo, NiAl, CoSi and NbAs, a cutoff of 600 eV, 5 Å more vacuum or denser k-points in the self-consistent run moved r²SCAN's conductance by at most 1.3%, its excess energy by 0.2% and its work function by 0.09 eV (2%). Two other settings matter more. ", "lab_check": "The conductance hasn't been checked against measurements. The work functions missed our check, on 24 clean faces of ten elements, in films of 1.5 nm or more, against Derry, Kern and Worth's recommended values (as arXiv:1902.07811 quotes them). On average r²SCAN's were 0.28 eV (5.9%) off, PBEsol's 0.20 eV (4.2%) and RPBE's 0.41 eV (8.7%), mostly too low, where our mark was 5%. Their changes between faces were 38 to 43% off, against a mark of 35%, though about 89% had the right sign.", "doubts": ["Some of these results are doubtful; see the notes after them."], "results": {"r²SCAN": {"ballistic_conductance_along": {"[001]": {"in_quanta_of_2e2_over_h": 5.35, "per_area_of_the_cross_section_per_fOhm_m2": 0.577, "the_bulk's_per_fOhm_m2": 1.11, "over_the_bulk's": 0.517, "quanta_with_the_chemical_potential_shifted_by_eV": {"-0.2": 4.24, "-0.1": 5.64, "+0.1": 2.55, "+0.2": 2.69}, "conductivity_over_the_bulk's_if_all_states_had_one_lifetime": 0.318}}, "density_of_states_at_the_chemical_potential_per_eV_and_atom_of_the_conductor": 0.264, "the_bulk's_density_of_states": 0.309, "work_function_eV": 4.38, "excess_energy_eV_per_atom": 0.516, "excess_energy_per_nominal_surface_J_m2": 1.38}, "PBEsol": {"lengths_scaled_by": 1.0025, "ballistic_conductance_along": {"[001]": {"in_quanta_of_2e2_over_h": 5.28, "per_area_of_the_cross_section_per_fOhm_m2": 0.567, "the_bulk's_per_fOhm_m2": 1.14, "over_the_bulk's": 0.496, "quanta_with_the_chemical_potential_shifted_by_eV": {"-0.2": 4.27, "-0.1": 5.68, "+0.1": 2.28, "+0.2": 3.06}, "conductivity_over_the_bulk's_if_all_states_had_one_lifetime": 0.288}}, "density_of_states_at_the_chemical_potential_per_eV_and_atom_of_the_conductor": 0.307, "the_bulk's_density_of_states": 0.327, "work_function_eV": 4.35, "excess_energy_eV_per_atom": 0.553, "excess_energy_per_nominal_surface_J_m2": 1.47}, "RPBE": {"lengths_scaled_by": 1.0202, "ballistic_conductance_along": {"[001]": {"in_quanta_of_2e2_over_h": 5.37, "per_area_of_the_cross_section_per_fOhm_m2": 0.556, "the_bulk's_per_fOhm_m2": 1.13, "over_the_bulk's": 0.493, "quanta_with_the_chemical_potential_shifted_by_eV": {"-0.2": 4.16, "-0.1": 5.25, "+0.1": 2.03, "+0.2": 2.81}, "conductivity_over_the_bulk's_if_all_states_had_one_lifetime": 0.251}}, "density_of_states_at_the_chemical_potential_per_eV_and_atom_of_the_conductor": 0.357, "the_bulk's_density_of_states": 0.335, "work_function_eV": 4.22, "excess_energy_eV_per_atom": 0.429, "excess_energy_per_nominal_surface_J_m2": 1.1}}, "agreement_on_the_conductance_per_area": {"[001]": {"range_across_methods_as_percent_of_their_mean": 4, "it_is": "below the bulk's in every method"}}, "inside_the_wire": {"about": "In r²SCAN. The shares of the conductance along [001] weigh each state by its projections on the atoms' spheres, which favour d orbitals.", "a_bond_joins_atoms_of_the_ideal_cut_within_A": 3.06, "percent_of_the_bulk's_bonds_lost": 23, "mean_change_in_a_bond's_length_percent": -0.9, "widest_distance_across_between_nuclei_A": 8.6, "percent_of_atoms_that_lost_a_bond": 75, "percent_of_the_conductance_on_those": 77}, "structure_in_r²SCAN": {"repeat_A": [[4.7938, 0.0, 0.0]], "currents'_directions": {"[001]": [1.0, 0.0, 0.0]}, "atoms_A": [["Al", 0.0, 4.679, 9.106], ["Al", 2.397, 5.951, 8.034], ["Al", 2.397, 6.019, 10.553], ["Al", 0.0, 7.434, 9.276], ["Al", 2.397, 3.143, 8.965], ["Cu", 1.205, 4.058, 6.89], ["Cu", 3.589, 4.059, 6.889], ["Al", 0.001, 6.122, 6.356], ["Cu", 3.599, 3.918, 11.229], ["Cu", 1.194, 3.918, 11.23], ["Al", 0.0, 5.977, 12.245], ["Cu", 3.572, 8.023, 7.202], ["Cu", 1.222, 8.024, 7.202], ["Al", 2.397, 8.655, 9.328], ["Al", 0.0, 1.908, 7.668], ["Cu", 1.192, 7.973, 11.391], ["Cu", 3.602, 7.973, 11.392], ["Al", 0.0, 1.872, 10.319], ["Al", 2.397, 3.998, 4.544], ["Al", 2.397, 1.836, 6.283], ["Al", 2.397, 6.556, 5.378], ["Al", 0.0, 2.755, 5.012], ["Al", 2.397, 5.217, 13.108], ["Al", 2.397, 1.732, 11.363]]}, "notes_on_the_results": {"doubts": ["An atom moved by 0.9 Å from the ideal cut, so this has partly rebuilt itself, and may no longer have the named faces or the crystal's packing.", "In r²SCAN, PBEsol and RPBE the conductance changes by over half within 0.1 eV of the chemical potential, so a small error in the levels would move it much."]}, "run_times": ["r²SCAN relaxation of a bulk crystal, in VASP, 2 runs (6 atoms): 89 to 274 s each on 16 vCPUs (AMD EPYC).", "r²SCAN bands of a bulk crystal, in VASP (6 atoms): 454 s on 32 vCPUs (AMD EPYC).", "PBEsol relaxation of a bulk crystal, in VASP, 2 runs (6 atoms): 40 to 126 s each on 16 vCPUs (AMD EPYC).", "PBEsol bands of a bulk crystal, in VASP (6 atoms): 163 s on 32 vCPUs (AMD EPYC).", "RPBE relaxation of a bulk crystal, in VASP, 2 runs (6 atoms): 39 to 134 s each on 16 vCPUs (AMD EPYC).", "RPBE bands of a bulk crystal, in VASP (6 atoms): 176 s on 32 vCPUs (Intel Xeon).", "PBEsol relaxation of a wire, in VASP, 2 runs (24 atoms): 756 to 853 s each on 32 vCPUs (AMD EPYC).", "r²SCAN relaxation of a wire, in VASP (24 atoms): 965 s on 32 vCPUs (AMD EPYC).", "r²SCAN single point of a wire, in VASP, 4 runs (24 atoms): 302 to 542 s each on 32 vCPUs (AMD EPYC, Intel Xeon).", "r²SCAN bands of a wire, in VASP (24 atoms): 1,863 s on 32 vCPUs (Intel Xeon).", "r²SCAN single point of a bulk crystal, in VASP (6 atoms): 137 s on 16 vCPUs (AMD EPYC).", "PBEsol bands of a wire, in VASP (24 atoms): 719 s on 32 vCPUs (Intel Xeon).", "PBEsol single point of a bulk crystal, in VASP (6 atoms): 90 s on 16 vCPUs (AMD EPYC).", "RPBE bands of a wire, in VASP (24 atoms): 639 s on 32 vCPUs (AMD EPYC).", "RPBE single point of a bulk crystal, in VASP (6 atoms): 90 s on 16 vCPUs (AMD EPYC)."]}